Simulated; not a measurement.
{"formula": "KNa4Br5", "space_group": "C2/m", "property": "spin–orbit splittings at the band edges", "method": {"name": "r²SCAN with spin–orbit coupling", "program": "dft", "known_error": "In our tests on 11 semiconductors with no atom heavier than tellurium, r²SCAN's split-off energies were typically 5% under the measured ones (in Carrier and Wei, arXiv:cond-mat/0403409), while its gaps are usually too narrow, and its spin splittings have had only one test against measurement (Sakano et al., arXiv:1205.3005)."}, "notes": ["The bands, and so the gap, were made self-consistent with spin–orbit coupling, with no atom moved.", "The crystal has an inversion, which with time reversal keeps every level twofold, so no band's spins are split.", "The remaining notes are on the crystal's structure and ground state.", "The gap of a halide in r²SCAN+rVV10 is typically 25 to 35% too narrow, by our tests."], "caution": "Some of these results are doubtful; see the notes after them.", "structure": {"cell": {"a": 14.152, "b": 4.249, "c": 10.49, "beta": 119.52}, "sites": [["K", "2a", 0, 0, 0], ["Na", "4i", 0.2017, 0, 0.7928], ["Na", "4i", 0.4036, 0, 0.5995], ["Br", "2c", 0, 0, 0.5], ["Br", "4i", 0.2055, 0, 0.3139], ["Br", "4i", 0.3905, 0, 0.111]], "relaxed_in": "r²SCAN+rVV10", "starting_structure": "a calculated one from the Alexandria database"}, "values": {"r²SCAN_gap_without_the_coupling_eV": 5.01, "r²SCAN_gap_with_the_coupling_eV": 4.84, "valence_top_at": "Γ", "conduction_bottom_at": "Γ", "valence_spin_splitting_meV": 0, "valence_spin_splitting_coefficient_α_eV_Å": 0, "conduction_spin_splitting_meV": 0, "conduction_spin_splitting_coefficient_α_eV_Å": 0}, "ground_state": {"method": "r²SCAN+rVV10", "program": "dft", "energy_above_hull_meV_per_atom": 14, "magnetic_order": "none"}, "notes_on_the_results": {"notes": ["Without the coupling, the valence edge at Γ has three levels within 12 meV. With it, the second pair of levels there lies 9.0 meV lower than the first, and the third 340 meV lower. The closest fit to one threefold level has a split-off energy of 335 meV. That doesn't count as a value, since without the coupling another level lies only 257 meV beyond them, and may be among those pairs.", "Without the coupling, the conduction edge isn't a threefold level that lies clear of the other bands, so it gets no split-off energy."]}, "run_times": {"this_property": ["r²SCAN single point, 2 runs (10 atoms): 8 s (36 k-points) and 11 s (144 k-points) on 4 vCPUs (Intel Xeon).", "r²SCAN single point with band energies (10 atoms, 36 k-points, bands at 86 k-points): 10 s on 16 vCPUs (Intel Xeon).", "r²SCAN single point with band energies (10 atoms, 36 k-points, bands at 5 k-points): 10 s on 4 vCPUs (Intel Xeon).", "r²SCAN+SOC single point with band energies (10 atoms, 36 k-points, with a search for the band edges over many further k-points): 10 s on 16 vCPUs (Intel Xeon).", "Together these used 7.3 vCPU-minutes."]}}